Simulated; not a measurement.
{"formula": "CaGa2O4", "space_group": "Pna2_1", "property": "the electronic and static permittivities, Born charges and optical vibrations at Γ", "method": {"name": "the dielectric response, starting from the crystal as relaxed in PBEsol", "program": "our DFT code", "run_in": "PBEsol", "as_run": ["Our DFT code calculated the response to a field and the vibrations at Γ by perturbation theory in PBEsol, for the relaxed crystal."], "by_quantity": ["birefringence: PBEsol, of the electrons alone, at long wavelengths; in size", "refractive index: PBEsol, of the electrons alone, at long wavelengths"], "in_general": "Perturbation theory gives the electronic permittivity and, except in most magnets, the Born charges. Where it can't take the ground state's functional, another stands in. Harmonic vibrations give the ions' part. Against measurements, r²SCAN's electronic permittivity was typically 5% off (HSE06's 2%), at worst 31% high or 66% low, and the top frequency 3%. Across 120 crystals, r²SCAN's static permittivity was typically 4% off below 20, and 21% above. Our DFT code gives the electrons' response and force constants. A repeat uses VASP. Our own scripts take slopes where runs give only forces or Berry phases, impose symmetry and sum rules, find the modes, and apply Gonze and Lee's formulas."}, "notes": ["Our DFT code calculated the response to a field and the vibrations at Γ by perturbation theory in PBEsol, for the relaxed crystal."], "values": {"electronic_permittivity": 3.59, "static_permittivity": 12.6, "refractive_index": 1.894, "birefringence": 0.048, "lowest_optical_vibration_at_Γ_in_cm⁻¹": 53, "highest_vibration_at_Γ_without_the_longitudinal_shift_in_cm⁻¹": 736, "highest_vibration_at_Γ_with_the_longitudinal_shift_in_cm⁻¹": 762}, "structure": {"cell": {"a": 10.313, "b": 7.715, "c": 9.124}, "sites": [["Ca", "4a", 0.1148, 0.0036, 0], ["Ca", "4a", 0.1808, 0.4939, 0.0484], ["Ga", "4a", 0.0943, 0.6845, 0.671], ["Ga", "4a", 0.1162, 0.2832, 0.6723], ["Ga", "4a", 0.129, 0.6911, 0.3439], ["Ga", "4a", 0.1513, 0.2393, 0.3453], ["O", "4a", 0.0297, 0.4757, 0.6064], ["O", "4a", 0.0426, 0.2395, 0.8534], ["O", "4a", 0.0463, 0.1714, 0.1933], ["O", "4a", 0.0913, 0.1314, 0.5153], ["O", "4a", 0.1802, 0.6545, 0.844], ["O", "4a", 0.1998, 0.47, 0.3182], ["O", "4a", 0.2077, 0.7443, 0.5217], ["O", "4a", 0.2032, 0.7937, 0.1764]], "relaxed_in": "PBEsol", "starting_structure": "a measured one from the Crystallography Open Database"}, "notes_on_the_results": {"notes": ["Electronic permittivity ε∞, with the ions held: 3.63 along a, 3.48 along b and 3.66 along c, with a mean of 3.59. Well below the gap and above the vibrations, the mean gives a refractive index of 1.894, and the birefringence is 0.048.", "Born charges in e, as means over directions, with their range over an element's sites: Ca +2.41 to +2.53, Ga +2.62 to +2.78, O −1.99 to −1.93.", "Static permittivity, with the ions free and the cell held: 11.7 along a, 13.6 along b and 12.4 along c, with a mean of 12.6. Of the 9.00 that the ions add to the mean, 1.18 comes from the vibration at 95 cm⁻¹ (kinetic energy 34% O, 33% Ca and 33% Ga). The lowest vibration that adds 0.1 or more is at 53 cm⁻¹ (54% Ga, 29% O and 16% Ca), and adds 0.29. The polar vibrations' mean frequency, weighted by what each adds and taken over inverse squares, is 129 cm⁻¹.", "Optical vibrations at Γ, without the longitudinal shift, run from 53 to 736 cm⁻¹, and number 165. The lowest one's kinetic energy is 54% Ga, 29% O and 16% Ca, and the highest one's 93% O. With the field that a long polar wave brings, the highest frequency in any direction is 762 cm⁻¹."]}, "run_times": {"this_calculation": ["Our DFT code, PBEsol DFPT Γ-point phonons, permittivity and Born charges with their ground state (56 atoms, 3×3×3 k-mesh, further k-points of its own for the field's response): 8.2 min on 16 vCPUs (AMD EPYC)."]}}